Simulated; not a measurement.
{"formula": "CaBiCr2O8", "space_group": "F222", "property": "lattice thermal conductivity", "of": {"temperature_K": 300}, "method": {"name": "harmonic phonons by finite displacements in r²SCAN+U", "program": "Our DFT code for the forces and phonopy 4.13 for the interpolation, with our own scripts for the force constants and sums", "known_error": "In our tests of r²SCAN, 11 of 136 crystals with a measured structure had an imaginary mode, and in 7 crystals whose lowest mode was at 20i to 73i cm⁻¹, VASP's lay within 9 cm⁻¹ of it."}, "notes": ["The electrons are smeared by 0.15 eV, which weakens any anomaly that comes from the Fermi surface.", "r²SCAN can invent an imaginary mode in a magnetic metal: in our test it gave a stable ferromagnet (hcp Co) a large one, in two programs.", "The k-points can move a metal's low modes far: in our tests a denser mesh raised one by half in one metal, and made a large imaginary one real in another.", "The spectrum is that of this magnetic state, and weak moments that the real metal lacks could hide an instability.", "Wavevectors q are in the reciprocal axes of the conventional cell.", "The vibrations are calculated without spin–orbit coupling, which can shift them with such heavy atoms.", "The remaining notes are on the crystal's structure and ground state.", "r²SCAN+U can choose the wrong magnetic order, or give one to a crystal that really has none.", "With a U, an order of the d orbitals can distort a crystal far more than it really does."], "caution": "Some of these results are doubtful; see the notes after them.", "values": {"conductivity_W_per_m_K": null}, "structure": {"cell": {"a": 6.337, "b": 10.206, "c": 10.271}, "sites": [["Ca", "4a", 0, 0, 0], ["Bi", "4d", 0.25, 0.25, 0.75], ["Cr", "4b", 0, 0, 0.5], ["Cr", "4c", 0.25, 0.25, 0.25], ["O", "16k", 0.0865, 0.1599, 0.1612], ["O", "16k", 0.1646, 0.0926, 0.5889]], "relaxed_in": "r²SCAN+U (U = 1 eV on Cr)", "starting_structure": "a calculated one from the Alexandria database"}, "ground_state": {"method": "r²SCAN+U", "program": "our DFT code", "energy_above_hull_meV_per_atom": 49, "magnetic_order": "ferromagnetic"}, "notes_on_the_results": {"notes": ["No conductivity was calculated, since the Boltzmann equation needs every phonon to be real.", "The imaginary modes weren't calculated again with more k-points, although too few can make one where the bands are steep.", "There are imaginary modes at 3 of the 5 wavevectors that were calculated. The lowest calculated mode is 159i cm⁻¹ at the zone-boundary point q = (0, 1, 0). It has 73% of its kinetic energy on Bi and 26% on O, and moves the atoms mostly along b. So the crystal, as calculated, would distort at 0 K, unless zero-point motion prevents it. Heat can make such a structure stable, which harmonic phonons can't show.", "Its d or f orbitals are ordered, and how its modes split depends on which of their states the search found.", "The remaining notes are on the crystal's structure and ground state.", "The crystal's structure is within 0.1 Å of space group I-4m2.", "The crystal's relaxation began in space group I-4m2 with 12 atoms in the primitive cell, and didn't keep that symmetry.", "The crystal comes out as a metal with its U, which suits insulators: a U favours moments, and an order of charges or orbitals that would open a gap can be missed."]}, "run_times": {"this_property": ["Our DFT code, r²SCAN+U single point, 87 runs (spin-polarised): from 29 s (12 atoms, 360 k-points) to 2.7 min (24 atoms, 180 k-points) on 16 vCPUs (AMD EPYC), summing to 2.4 h.", "phonopy, phonon spectrum and thermal properties from given force constants (12 atoms): 2 s on 4 vCPUs (AMD EPYC).", "phonopy, phonon density of states from given force constants (12 atoms): 2 s on 4 vCPUs (AMD EPYC).", "Together these used 38 vCPU-hours."]}}